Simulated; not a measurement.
{"formula": "C10H10N4O4S2", "space_group": "P2_1/c", "property": "electric field gradients and quadrupole couplings", "method": {"name": "r²SCAN+rVV10", "program": "dft", "known_error": "In our tests on 74 crystals, 83 quadrupole couplings of various elements lay typically 10% from the measured ones, and within 25% four times in five, though small ones can be far off."}, "notes": ["The gradients are for atoms at rest. Vzz is the tensor's principal value of largest size. A coupling is the size of eQVzz/h, for the isotope's tabulated quadrupole moment Q (Stone, IAEA, INDC(NDS)-0833, 2021). A site's number counts its element's sites in the structure's order.", "Our tests had no ²H, and no ¹⁴N in a molecule. Where water or a CH₃, NH₃ or NH₄ group turns, a measured coupling is an average, and can be far smaller.", "The remaining notes are on the crystal's structure and ground state.", "In a crystal of molecules, the gap in r²SCAN+rVV10 was typically 35 to 45% narrower than by G₀W₀ in our tests."], "caution": "Some of these results are doubtful; see the notes after them.", "values": {"sites": {"C1": {"Vzz_1e21_V_per_m2": -1.95, "asymmetry": 0.54}, "C2": {"Vzz_1e21_V_per_m2": 3.24, "asymmetry": 0.48}, "C3": {"Vzz_1e21_V_per_m2": -2.08, "asymmetry": 0.66}, "C4": {"Vzz_1e21_V_per_m2": 1.68, "asymmetry": 0.65}, "C5": {"Vzz_1e21_V_per_m2": 3.76, "asymmetry": 0.35}, "H1": {"Vzz_1e21_V_per_m2": 2.85, "asymmetry": 0.03, "isotope": "2H", "quadrupole_coupling_size_MHz": 0.197, "highest_NQR_line_MHz": 0.149}, "H2": {"Vzz_1e21_V_per_m2": 2.81, "asymmetry": 0.11, "isotope": "2H", "quadrupole_coupling_size_MHz": 0.194, "highest_NQR_line_MHz": 0.151}, "H3": {"Vzz_1e21_V_per_m2": 1.5, "asymmetry": 0.35, "isotope": "2H", "quadrupole_coupling_size_MHz": 0.104, "highest_NQR_line_MHz": 0.087}, "H4": {"Vzz_1e21_V_per_m2": 3.09, "asymmetry": 0.16, "isotope": "2H", "quadrupole_coupling_size_MHz": 0.213, "highest_NQR_line_MHz": 0.168}, "H5": {"Vzz_1e21_V_per_m2": 2.57, "asymmetry": 0.21, "isotope": "2H", "quadrupole_coupling_size_MHz": 0.178, "highest_NQR_line_MHz": 0.143}, "O1": {"Vzz_1e21_V_per_m2": -12.5, "asymmetry": 0.65, "isotope": "17O", "quadrupole_coupling_size_MHz": 7.76, "highest_NQR_line_MHz": 2.18}, "O2": {"Vzz_1e21_V_per_m2": -12.1, "asymmetry": 0.6, "isotope": "17O", "quadrupole_coupling_size_MHz": 7.47, "highest_NQR_line_MHz": 2.11}, "N1": {"Vzz_1e21_V_per_m2": -5.18, "asymmetry": 0.93, "Vzz_axis": "at 89° to the line to its nearest atom, an H", "isotope": "14N", "quadrupole_coupling_size_MHz": 2.56, "highest_NQR_line_MHz": 2.51}, "N2": {"Vzz_1e21_V_per_m2": -6.57, "asymmetry": 0.6, "Vzz_axis": "at 88° to the line to its nearest atom, an H", "isotope": "14N", "quadrupole_coupling_size_MHz": 3.25, "highest_NQR_line_MHz": 2.93}, "S": {"Vzz_1e21_V_per_m2": 18.8, "asymmetry": 0.73, "isotope": "33S", "quadrupole_coupling_size_MHz": 31.5, "highest_NQR_line_MHz": 17.1}}}, "structure": {"cell": {"a": 5.262, "b": 7.823, "c": 14.112, "beta": 98.82}, "sites": [["C", "4e", 0.0193, 0.0149, 0.4513], ["C", "4e", 0.0994, 0.0312, 0.9813], ["C", "4e", 0.1127, 0.6249, 0.1122], ["C", "4e", 0.237, 0.5243, 0.8252], ["C", "4e", 0.3079, 0.135, 0.0369], ["H", "4e", 0.1138, 0.0109, 0.9063], ["H", "4e", 0.2703, 0.707, 0.1012], ["H", "4e", 0.3452, 0.6612, 0.9531], ["H", "4e", 0.4192, 0.5368, 0.7109], ["H", "4e", 0.4745, 0.1866, 0.6923], ["O", "4e", 0.3279, 0.1406, 0.1274], ["O", "4e", 0.4532, 0.215, 0.9887], ["N", "4e", 0.2144, 0.5702, 0.9146], ["N", "4e", 0.4047, 0.5919, 0.7754], ["S", "4e", 0.0099, 0.1284, 0.2812]], "relaxed_in": "r²SCAN+rVV10", "starting_structure": "a measured one from the Crystallography Open Database"}, "ground_state": {"method": "r²SCAN+rVV10", "program": "dft", "energy_above_hull_meV_per_atom": 183, "magnetic_order": "none"}, "notes_on_the_results": {"notes": ["By Löwdin's projections, N1's p orbital along the axis of Vzz holds 1.51 electrons, and the two across it 1.25 each on average; N2's p orbital along the axis of Vzz holds 1.62 electrons, and the two across it 1.30 each on average. These counts move charge from anions to cations, so they compare only between sites with like neighbours, and to about 0.03 electron. In our tests such counts followed large changes of a gradient, but not always those of about 10%.", "Where the asymmetry is near 1, Vzz's sign and axis say little."]}, "run_times": {"this_property": ["r²SCAN+rVV10 single point with electric field gradients (60 atoms, 72 k-points): 18 s on 16 vCPUs (AMD EPYC).", "r²SCAN+rVV10 single point (60 atoms, 72 k-points): 30 s on 16 vCPUs (AMD EPYC).", "Together these used 13 vCPU-minutes."]}}